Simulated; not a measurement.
{"formula": "Fe3Pt12Ga", "space_group": "P4/mmm", "property": "Bader charges", "method": {"name": "r²SCAN, with Bader's analysis of the density", "program": "our DFT code", "known_error": "In our tests on over 100 crystals, our DFT code's and VASP's mean charges of an element differed by 0.01 e in the median, and by about 0.3 e at most, in perchlorates, where our DFT code's match a calculation with all the electrons."}, "notes": ["A Bader charge is not an oxidation state: in a salt it's usually smaller, and in an alloy it also counts how the atoms share the space.", "Our own script averages the atoms' charges, and gives any maximum of the density on a bond between two like atoms of a non-metal or metalloid to those atoms.", "Electrons between the atoms, as in an electride, count as an atom's unless the density has a maximum there.", "The values leave out spin–orbit coupling.", "The remaining notes are on the crystal's structure and ground state.", "r²SCAN puts the magnetic metals Cr, Fe and Co too low in energy beside many of their compounds, so one that has been made can seem unstable, most of all where that element is among its competing phases.", "r²SCAN can give a metal moments that are too large, or that the real one lacks, and can choose the wrong order."], "caution": "The crystal's structure or ground state is in some doubt; see the notes after the results.", "structure": {"cell": {"a": 3.884, "c": 15.621}, "sites": [["Fe", "1a", 0, 0, 0], ["Fe", "2g", 0, 0, 0.2501], ["Pt", "1c", 0.5, 0.5, 0], ["Pt", "1d", 0.5, 0.5, 0.5], ["Pt", "2h", 0.5, 0.5, 0.2492], ["Pt", "4i", 0, 0.5, 0.1245], ["Pt", "4i", 0, 0.5, 0.3731], ["Ga", "1b", 0, 0, 0.5]], "relaxed_in": "r²SCAN", "starting_structure": "a calculated one from the Alexandria database"}, "values": {"mean_charges_e": {"Fe": 1.06, "Pt": -0.35, "Ga": 0.98}, "mean_basin_volumes_Å3": {"Fe": 9.5, "Pt": 16.4, "Ga": 10.3}}, "ground_state": {"method": "r²SCAN", "program": "our DFT code", "energy_above_hull_meV_per_atom": 4, "magnetic_order": "antiferromagnetic"}, "notes_on_the_results": {"notes": ["The remaining notes are on the crystal's structure and ground state.", "In its magnetic order, a distortion strains the crystal by up to 0.5%, which is averaged out in the structure that is given."]}, "run_times": {"this_property": ["Our DFT code, r²SCAN single point with Bader charges (32 atoms, 576 k-points, spin-polarised): 4.2 min on 16 vCPUs (AMD EPYC)."]}}